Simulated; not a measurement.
{"series": "Responses to fields and strains: Al0.67Sc0.33N with n Si on cation sites and n C on anion sites, in a cell of 48 formula units, stress-free", "what_changes": "the number n", "about": "These values are gathered from the members' own records, and the series may have further members that aren't given here. A pair of members is compared in the methods that have both. The methods disagree on it if two put it in opposite orders, each by more than any stated margin, and it's otherwise too close to tell if one is within that margin. Signs are counted likewise. A percentage is null where the mean size is within the margin. Agreement between methods doesn't show that they're right.", "quantities": [{"quantity": "the wurtzite phase's static permittivity along c", "methods_and_checks": ["DFT, for one domain at 0 K, from structures that the learned potential PET-MAD proposed. Each functional has its own relaxations. Against measurements, the static permittivity of stress-free cells in r²SCAN+rVV10 had errors of −35 to +15% (9 values) in AlN and its alloys."], "members": [{"member": "n = 0 (Al32Sc16N48)", "r²SCAN+rVV10": 12.93, "r²SCAN": 12.89, "PBEsol": 13.91, "LDA": 13.76, "HSE06": 12.78}, {"member": "n = 1 (Al31Sc16SiCN47)", "r²SCAN+rVV10": 13.39, "r²SCAN": 13.36, "PBEsol": 14.42, "LDA": 14.26, "HSE06": 13.23}, {"member": "n = 2 (Al30Sc16Si2C2N46)", "r²SCAN+rVV10": 13.75, "r²SCAN": 13.76, "PBEsol": 14.81, "LDA": 14.61, "HSE06": 13.57}, {"member": "n = 4 (Al28Sc16Si4C4N44)", "r²SCAN+rVV10": 14.56, "r²SCAN": 14.53, "PBEsol": 15.78, "LDA": 15.61, "HSE06": 14.35}], "agreement": {"margin": 0.05, "all methods": {"on_each_member's_sign": {"agree": 4, "disagree": 0}, "on_each_pair's_order": {"agree": 6, "disagree": 0}}, "r²SCAN against r²SCAN+rVV10": {"on_each_member's_sign": {"agree": 4, "disagree": 0}, "on_each_pair's_order": {"agree": 6, "disagree": 0}, "mean_difference": -0.0225, "mean_absolute_difference_as_percent_of_the_mean_size": 0.2, "mean_absolute_difference_in_changes_between_members_as_percent_of_their_mean_size": 2.9}, "PBEsol against r²SCAN+rVV10": {"on_each_member's_sign": {"agree": 4, "disagree": 0}, "on_each_pair's_order": {"agree": 6, "disagree": 0}, "mean_difference": 1.07, "mean_absolute_difference_as_percent_of_the_mean_size": 7.9, "mean_absolute_difference_in_changes_between_members_as_percent_of_their_mean_size": 14.3}, "LDA against r²SCAN+rVV10": {"on_each_member's_sign": {"agree": 4, "disagree": 0}, "on_each_pair's_order": {"agree": 6, "disagree": 0}, "mean_difference": 0.902, "mean_absolute_difference_as_percent_of_the_mean_size": 6.6, "mean_absolute_difference_in_changes_between_members_as_percent_of_their_mean_size": 12.8}, "HSE06 against r²SCAN+rVV10": {"on_each_member's_sign": {"agree": 4, "disagree": 0}, "on_each_pair's_order": {"agree": 6, "disagree": 0}, "mean_difference": -0.175, "mean_absolute_difference_as_percent_of_the_mean_size": 1.3, "mean_absolute_difference_in_changes_between_members_as_percent_of_their_mean_size": 3.8}}}, {"quantity": "the wurtzite phase's e33, in C/m²", "methods_and_checks": ["DFT, for one domain at 0 K, from structures that the learned potential PET-MAD proposed. Each functional has its own relaxations. Against measurements, the constants e of stress-free cells in r²SCAN+rVV10 had errors of −13 to +24% (14 values) in AlN and its alloys."], "members": [{"member": "n = 0 (Al32Sc16N48)", "r²SCAN+rVV10": 2.52, "r²SCAN": 2.41, "PBEsol": 2.69, "LDA": 2.85, "HSE06": 2.53}, {"member": "n = 1 (Al31Sc16SiCN47)", "r²SCAN+rVV10": 2.55, "r²SCAN": 2.45, "PBEsol": 2.72, "LDA": 2.89, "HSE06": 2.56}, {"member": "n = 2 (Al30Sc16Si2C2N46)", "r²SCAN+rVV10": 2.49, "r²SCAN": 2.4, "PBEsol": 2.66, "LDA": 2.81, "HSE06": 2.5}, {"member": "n = 4 (Al28Sc16Si4C4N44)", "r²SCAN+rVV10": 2.78, "r²SCAN": 2.69, "PBEsol": 2.97, "LDA": 3.11, "HSE06": 2.8}], "agreement": {"margin": 0.015, "all methods": {"on_each_member's_sign": {"agree": 4, "disagree": 0}, "on_each_pair's_order": {"agree": 5, "disagree": 0, "too_close_to_tell": 1}}, "r²SCAN against r²SCAN+rVV10": {"on_each_member's_sign": {"agree": 4, "disagree": 0}, "on_each_pair's_order": {"agree": 5, "disagree": 0, "too_close_to_tell": 1}, "mean_difference": -0.0975, "mean_absolute_difference_as_percent_of_the_mean_size": 3.8, "mean_absolute_difference_in_changes_between_members_as_percent_of_their_mean_size": 7.8}, "PBEsol against r²SCAN+rVV10": {"on_each_member's_sign": {"agree": 4, "disagree": 0}, "on_each_pair's_order": {"agree": 6, "disagree": 0}, "mean_difference": 0.175, "mean_absolute_difference_as_percent_of_the_mean_size": 6.8, "mean_absolute_difference_in_changes_between_members_as_percent_of_their_mean_size": 6.7}, "LDA against r²SCAN+rVV10": {"on_each_member's_sign": {"agree": 4, "disagree": 0}, "on_each_pair's_order": {"agree": 6, "disagree": 0}, "mean_difference": 0.33, "mean_absolute_difference_as_percent_of_the_mean_size": 12.8, "mean_absolute_difference_in_changes_between_members_as_percent_of_their_mean_size": 6.7}, "HSE06 against r²SCAN+rVV10": {"on_each_member's_sign": {"agree": 4, "disagree": 0}, "on_each_pair's_order": {"agree": 6, "disagree": 0}, "mean_difference": 0.0125, "mean_absolute_difference_as_percent_of_the_mean_size": 0.5, "mean_absolute_difference_in_changes_between_members_as_percent_of_their_mean_size": 3.3}}}, {"quantity": "the wurtzite phase's d33 with its plane clamped, in pm/V", "methods_and_checks": ["DFT, for one domain at 0 K, from structures that the learned potential PET-MAD proposed. Each functional has its own relaxations. Against measurements, the constants d of stress-free cells in r²SCAN+rVV10 had errors of −22 to +28% (9 values) in AlN and its alloys."], "members": [{"member": "n = 0 (Al32Sc16N48)", "r²SCAN+rVV10": 12.06, "r²SCAN": 11.32, "PBEsol": 14.52, "LDA": 15.29, "HSE06": 12.17}, {"member": "n = 1 (Al31Sc16SiCN47)", "r²SCAN+rVV10": 12.14, "r²SCAN": 11.43, "PBEsol": 14.63, "LDA": 15.34, "HSE06": 12.27}, {"member": "n = 2 (Al30Sc16Si2C2N46)", "r²SCAN+rVV10": 11.37, "r²SCAN": 10.82, "PBEsol": 13.63, "LDA": 14.11, "HSE06": 11.51}, {"member": "n = 4 (Al28Sc16Si4C4N44)", "r²SCAN+rVV10": 13.1, "r²SCAN": 12.59, "PBEsol": 15.78, "LDA": 15.99, "HSE06": 13.36}], "agreement": {"margin": 0.05, "all methods": {"on_each_member's_sign": {"agree": 4, "disagree": 0}, "on_each_pair's_order": {"agree": 5, "disagree": 0, "too_close_to_tell": 1}}, "r²SCAN against r²SCAN+rVV10": {"on_each_member's_sign": {"agree": 4, "disagree": 0}, "on_each_pair's_order": {"agree": 6, "disagree": 0}, "mean_difference": -0.627, "mean_absolute_difference_as_percent_of_the_mean_size": 5.2, "mean_absolute_difference_in_changes_between_members_as_percent_of_their_mean_size": 16.1}, "PBEsol against r²SCAN+rVV10": {"on_each_member's_sign": {"agree": 4, "disagree": 0}, "on_each_pair's_order": {"agree": 6, "disagree": 0}, "mean_difference": 2.47, "mean_absolute_difference_as_percent_of_the_mean_size": 20.3, "mean_absolute_difference_in_changes_between_members_as_percent_of_their_mean_size": 24.5}, "LDA against r²SCAN+rVV10": {"on_each_member's_sign": {"agree": 4, "disagree": 0}, "on_each_pair's_order": {"agree": 5, "disagree": 0, "too_close_to_tell": 1}, "mean_difference": 3.01, "mean_absolute_difference_as_percent_of_the_mean_size": 24.8, "mean_absolute_difference_in_changes_between_members_as_percent_of_their_mean_size": 33.8}, "HSE06 against r²SCAN+rVV10": {"on_each_member's_sign": {"agree": 4, "disagree": 0}, "on_each_pair's_order": {"agree": 6, "disagree": 0}, "mean_difference": 0.16, "mean_absolute_difference_as_percent_of_the_mean_size": 1.3, "mean_absolute_difference_in_changes_between_members_as_percent_of_their_mean_size": 8.7}}}, {"quantity": "the wurtzite phase's thickness coupling kt², in %", "methods_and_checks": ["DFT, for one domain at 0 K, from structures that the learned potential PET-MAD proposed. Each functional has its own relaxations. Against measurements, the coupling of stress-free cells in r²SCAN+rVV10 had errors of −4 to +94% (7 values) in AlN and its alloys."], "members": [{"member": "n = 0 (Al32Sc16N48)", "r²SCAN+rVV10": 21.0, "r²SCAN": 19.3, "PBEsol": 24.0, "LDA": 26.4, "HSE06": 21.4}, {"member": "n = 1 (Al31Sc16SiCN47)", "r²SCAN+rVV10": 20.7, "r²SCAN": 19.1, "PBEsol": 23.8, "LDA": 26.0, "HSE06": 21.2}, {"member": "n = 2 (Al30Sc16Si2C2N46)", "r²SCAN+rVV10": 18.9, "r²SCAN": 17.6, "PBEsol": 21.7, "LDA": 23.5, "HSE06": 19.3}, {"member": "n = 4 (Al28Sc16Si4C4N44)", "r²SCAN+rVV10": 22.0, "r²SCAN": 20.8, "PBEsol": 25.1, "LDA": 26.5, "HSE06": 22.8}], "agreement": {"margin": 0.15, "all methods": {"on_each_member's_sign": {"agree": 4, "disagree": 0}, "on_each_pair's_order": {"agree": 5, "disagree": 0, "too_close_to_tell": 1}}, "r²SCAN against r²SCAN+rVV10": {"on_each_member's_sign": {"agree": 4, "disagree": 0}, "on_each_pair's_order": {"agree": 6, "disagree": 0}, "mean_difference": -1.45, "mean_absolute_difference_as_percent_of_the_mean_size": 7.0, "mean_absolute_difference_in_changes_between_members_as_percent_of_their_mean_size": 18.7}, "PBEsol against r²SCAN+rVV10": {"on_each_member's_sign": {"agree": 4, "disagree": 0}, "on_each_pair's_order": {"agree": 6, "disagree": 0}, "mean_difference": 3.0, "mean_absolute_difference_as_percent_of_the_mean_size": 14.5, "mean_absolute_difference_in_changes_between_members_as_percent_of_their_mean_size": 10.4}, "LDA against r²SCAN+rVV10": {"on_each_member's_sign": {"agree": 4, "disagree": 0}, "on_each_pair's_order": {"agree": 5, "disagree": 0, "too_close_to_tell": 1}, "mean_difference": 4.95, "mean_absolute_difference_as_percent_of_the_mean_size": 24.0, "mean_absolute_difference_in_changes_between_members_as_percent_of_their_mean_size": 35.4}, "HSE06 against r²SCAN+rVV10": {"on_each_member's_sign": {"agree": 4, "disagree": 0}, "on_each_pair's_order": {"agree": 6, "disagree": 0}, "mean_difference": 0.525, "mean_absolute_difference_as_percent_of_the_mean_size": 2.5, "mean_absolute_difference_in_changes_between_members_as_percent_of_their_mean_size": 13.5}}}, {"quantity": "the wurtzite phase's C33, in GPa", "methods_and_checks": ["DFT, for one domain at 0 K, from structures that the learned potential PET-MAD proposed. Each functional has its own relaxations. Against measurements, the stiffness of stress-free cells in r²SCAN+rVV10 had errors of −16 to +14% (19 values) in AlN and its alloys."], "members": [{"member": "n = 0 (Al32Sc16N48)", "r²SCAN+rVV10": 209.0, "r²SCAN": 213.0, "PBEsol": 185.0, "LDA": 187.0, "HSE06": 208.0}, {"member": "n = 1 (Al31Sc16SiCN47)", "r²SCAN+rVV10": 211.0, "r²SCAN": 214.0, "PBEsol": 186.0, "LDA": 189.0, "HSE06": 209.0}, {"member": "n = 2 (Al30Sc16Si2C2N46)", "r²SCAN+rVV10": 219.0, "r²SCAN": 222.0, "PBEsol": 195.0, "LDA": 199.0, "HSE06": 218.0}, {"member": "n = 4 (Al28Sc16Si4C4N44)", "r²SCAN+rVV10": 212.0, "r²SCAN": 214.0, "PBEsol": 188.0, "LDA": 194.0, "HSE06": 210.0}], "agreement": {"margin": 1.5, "all methods": {"on_each_member's_sign": {"agree": 4, "disagree": 0}, "on_each_pair's_order": {"agree": 3, "disagree": 0, "too_close_to_tell": 3}}, "r²SCAN against r²SCAN+rVV10": {"on_each_member's_sign": {"agree": 4, "disagree": 0}, "on_each_pair's_order": {"agree": 3, "disagree": 0, "too_close_to_tell": 3}, "mean_difference": 3.0, "mean_absolute_difference_as_percent_of_the_mean_size": 1.4, "mean_absolute_difference_in_changes_between_members_as_percent_of_their_mean_size": 19.4}, "PBEsol against r²SCAN+rVV10": {"on_each_member's_sign": {"agree": 4, "disagree": 0}, "on_each_pair's_order": {"agree": 4, "disagree": 0, "too_close_to_tell": 2}, "mean_difference": -24.2, "mean_absolute_difference_as_percent_of_the_mean_size": 11.4, "mean_absolute_difference_in_changes_between_members_as_percent_of_their_mean_size": 9.7}, "LDA against r²SCAN+rVV10": {"on_each_member's_sign": {"agree": 4, "disagree": 0}, "on_each_pair's_order": {"agree": 5, "disagree": 0, "too_close_to_tell": 1}, "mean_difference": -20.5, "mean_absolute_difference_as_percent_of_the_mean_size": 9.6, "mean_absolute_difference_in_changes_between_members_as_percent_of_their_mean_size": 45.2}, "HSE06 against r²SCAN+rVV10": {"on_each_member's_sign": {"agree": 4, "disagree": 0}, "on_each_pair's_order": {"agree": 4, "disagree": 0, "too_close_to_tell": 2}, "mean_difference": -1.5, "mean_absolute_difference_as_percent_of_the_mean_size": 0.7, "mean_absolute_difference_in_changes_between_members_as_percent_of_their_mean_size": 12.9}}}]}